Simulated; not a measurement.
{"formula": "V3Al", "space_group": "P2_1/m", "property": "orbital make-up of the electronic states", "method": {"name": "r²SCAN, with Löwdin's projections of the states", "program": "our DFT code", "known_error": "In our tests on 61 crystals, our DFT code and VASP agreed within 0.05 eV on a centre and 1 point on a share nine times in ten, but another choice of orbitals often changes a share by 10 to 60% of itself, and typically moves a centre by 0.1 eV, or by 0.3 for an early metal's d and 0.7 for a metal's p."}, "notes": ["Our DFT code projects the states on free atoms' orbitals, made orthogonal by Löwdin's method, and our own script averages over energy, so counts and shares are approximate.", "A shell's centre is the mean energy of the middle 80% of its filled states, over all its element's atoms, and its marks are the means around their 10% and 90% points. Its count includes its share of the bonds, so a formally empty shell has one too.", "Energies are from the Fermi level, and states are counted down to −17 eV. A shell may have gaps between its marks, so its centre is a mean and needn't be a level. Weight in a distant band can pull a mark far out, and the centre too.", "Densities of states are of both spins, and are converged to about 5%, except beside narrow peaks and in dips. Those at the Fermi level are averaged over about 0.1 eV, so beside a steep edge they take in its tail.", "The rest of the states lies in shells that aren't named, such as most elements' outer s, or in no orbital, as between the atoms. Most metals' empty p shells aren't projected on, so their neighbours' counts and shares take in part of that weight.", "The remaining notes are on the crystal's structure and ground state.", "r²SCAN can give a metal moments that are too large, or that the real one lacks, and can choose the wrong order."], "caution": "The crystal's structure or ground state is in some doubt; see the notes after the results.", "values": {"filled_shells": {"V 3d": {"electrons_per_atom": 4.0, "centre_eV": -1.59, "lower_mark_eV": -3.3, "upper_mark_eV": -0.4}, "Al 3p": {"electrons_per_atom": 2.6, "centre_eV": -3.11, "lower_mark_eV": -6.1, "upper_mark_eV": -0.9}}, "states_at_the_fermi_level_per_eV_per_atom": 0.8, "mean_states_per_eV_per_atom_in_ranges_from_the_fermi_level": {"−1.5 to 0 eV": 1.22, "−0.3 to 0 eV": 0.85, "0 to 0.3 eV": 0.83, "0 to 1.5 eV": 0.83}, "shares_at_the_fermi_level_percent": {"V 3d": 88, "Al 3p": 5, "the rest": 7}, "states_at_the_fermi_level_per_eV_per_atom_of_its_element": {"V 3d": 0.94, "Al 3p": 0.16}}, "structure": {"cell": {"a": 5.131, "b": 4.167, "c": 5.294, "beta": 100.99}, "sites": [["V", "2e", 0.121, 0.25, 0.1973], ["V", "2e", 0.1136, 0.25, 0.7126], ["V", "2e", 0.634, 0.25, 0.9326], ["Al", "2e", 0.6339, 0.25, 0.4266]], "relaxed_in": "r²SCAN", "starting_structure": "a calculated one from the Alexandria database"}, "ground_state": {"method": "r²SCAN", "program": "our DFT code", "energy_above_hull_meV_per_atom": 111, "magnetic_order": "antiferromagnetic"}, "notes_on_the_results": {"notes": ["Within 1.5 eV of the Fermi level the density of states, per eV and atom and averaged over about 0.1 eV, is highest (1.81) at −1.10 eV. It stays above half of that from −1.98 to −0.48 eV, which reaches beyond those 1.5 eV. Within 1.5 eV of the Fermi level it is lowest (0.73) at +1.10 eV.", "The remaining notes are on the crystal's structure and ground state.", "The crystal lies 111 meV per atom above another structure of this formula, one from our own calculations in space group Fm-3m.", "Another structure of this formula, one from the Materials Project in space group Pm-3n, lies 15 meV per atom below the crystal."]}, "run_times": {"this_property": ["Our DFT code, r²SCAN single point with density of states (16 atoms, 270 k-points, 1,280-point k-mesh for the density of states, spin-polarised): 1.9 min on 16 vCPUs (Intel Xeon)."]}}